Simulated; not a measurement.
{"formula": "CaScAu2Ga2", "space_group": "P-3m1", "property": "orbital make-up of the electronic states", "method": {"name": "r²SCAN, with Löwdin's projections of the states", "program": "our DFT code", "known_error": "In our tests on 61 crystals, our DFT code and VASP agreed within 0.05 eV on a centre and 1 point on a share nine times in ten, but another choice of orbitals often changes a share by 10 to 60% of itself, and typically moves a centre by 0.1 eV, or by 0.3 for an early metal's d and 0.7 for a metal's p."}, "notes": ["Our DFT code projects the states on free atoms' orbitals, made orthogonal by Löwdin's method, and our own script averages over energy, so counts and shares are approximate.", "A shell's centre is the mean energy of the middle 80% of its filled states, over all its element's atoms, and its marks are the means around their 10% and 90% points. Its count includes its share of the bonds, so a formally empty shell has one too.", "Energies are from the Fermi level, and states are counted down to −12 eV, or −17 for Sc 3d, Ga 4s and Ga 4p. A shell may have gaps between its marks, so its centre is a mean and needn't be a level. Weight in a distant band can pull a mark far out, and the centre too.", "Densities of states are of both spins, and are converged to about 5%, except beside narrow peaks and in dips. Those at the Fermi level are averaged over about 0.1 eV, so beside a steep edge they take in its tail.", "The rest of the states lies in shells that aren't named, such as most elements' outer s, or in no orbital, as between the atoms. Most metals' empty p shells aren't projected on, so their neighbours' counts and shares take in part of that weight.", "The empty d shell of Ca is projected on for the shares, and not for the counts.", "The d shells of Ca and Sc are wide enough to take in part of the neighbours' states, so their weight in the filled states and at the Fermi level can be too high.", "These states are calculated without spin–orbit coupling, which would split Au 5d."], "structure": {"cell": {"a": 4.47, "c": 6.997}, "sites": [["Ca", "1a", 0, 0, 0], ["Sc", "1b", 0, 0, 0.5], ["Au", "2d", "1/3", "2/3", 0.2937], ["Ga", "2d", "1/3", "2/3", 0.7094]], "relaxed_in": "r²SCAN", "starting_structure": "a calculated one from the Alexandria database"}, "values": {"filled_shells": {"Sc 3d": {"electrons_per_atom": 1.9, "centre_eV": -2.26, "lower_mark_eV": -6.5, "upper_mark_eV": -0.2}, "Au 5d": {"electrons_per_atom": 9.6, "centre_eV": -5.14, "lower_mark_eV": -6.1, "upper_mark_eV": -4.1}, "Ga 4s": {"electrons_per_atom": 1.4, "centre_eV": -6.52, "lower_mark_eV": -8.7, "upper_mark_eV": -2.3}, "Ga 4p": {"electrons_per_atom": 2.8, "centre_eV": -2.59, "lower_mark_eV": -6.1, "upper_mark_eV": -0.4}}, "states_at_the_fermi_level_per_eV_per_atom": 0.37, "mean_states_per_eV_per_atom_in_ranges_from_the_fermi_level": {"−1.5 to 0 eV": 0.52, "−0.3 to 0 eV": 0.43, "0 to 0.3 eV": 0.33, "0 to 1.5 eV": 0.42}, "shares_at_the_fermi_level_percent": {"Ga 4p": 40, "Sc 3d": 30, "Ca 3d": 12, "Au 5d": 8, "Ga 4s": 1, "the rest": 9}, "states_at_the_fermi_level_per_eV_per_atom_of_its_element": {"Ca 3d": 0.27, "Sc 3d": 0.67, "Au 5d": 0.088, "Ga 4s": 0.013, "Ga 4p": 0.45}}, "ground_state": {"method": "r²SCAN", "program": "our DFT code", "energy_above_hull_meV_per_atom": 0, "magnetic_order": "none"}, "notes_on_the_results": {"notes": ["Within 1.5 eV of the Fermi level the density of states, per eV and atom and averaged over about 0.1 eV, is highest (0.87) at +1.40 eV. Within 1.5 eV of the Fermi level it is lowest (0.29) at +0.65 eV."]}, "run_times": {"this_property": ["Our DFT code, r²SCAN single point with density of states, 2 runs (6 atoms, 405 k-points, 2,890-point k-mesh for the density of states): 11 to 12 s each on 16 vCPUs (AMD EPYC).", "Of these, the runs added for the analysis of the shells (methods run: r²SCAN) used 2.9 vCPU-minutes.", "Of these, the runs added for the analysis of the Fermi level (methods run: r²SCAN) used 3.2 vCPU-minutes.", "A calculation may also rest on runs that weren't added for it."]}}